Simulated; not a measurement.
{"material": "amorphous SiO₂/largely crystalline HfO₂ with an oxide layer of 50% Ra and 50% Zr", "family": "dipole layers between amorphous silica and largely crystalline hafnia", "design": {"dopant": "Zr", "codopant": "Ra", "share": 50}, "added_cations_1e14_per_cm2": {"Ra": 3.63, "Zr": 3.63}, "method": "Learned potentials made this structure. NEP89 quenched the two films, and PET-MAD relaxed them, and then, with every mass set to 25 u, melted the middle of the stack at 5000 K, held it at 3200 K for 4.5 ps, cooled it to 1400 K in 9 ps and then to 100 K, and relaxed it. r²SCAN at 500 eV (PAW, Γ point, dipole correction) then relaxed it for up to 12 steps, towards 0.12 eV/Å. Atoms tagged 0 stayed where the potentials put them, and those tagged 2 moved as one body. The undoped stacks' and crystalline oxides' values were calculated beforehand in the DFT code, with the same PAW files. A threshold shift is the vacuum step of a blank, which is the same stack with a layer of HfO₂, less this stack's.", "check_against_measurements": "This method missed its check: for six elements, differences between mean shifts were 0.32 V off, where 0.25 was allowed and predicting no change gives 0.44. That supports a large change's direction, and not its size. The other quantities are unchecked. No measured shift was compared for Ra. No measured shift was compared for Zr.", "limits": "There is no silicon channel, gate metal or fixed charge, and the layer was put at the interface by hand. The potentials have no explicit long-range electrostatics. PET-MAD's energies favour large dipoles more than r²SCAN's do, so it probably exaggerates differences between layers. The slab's free faces can set its gap. The melt's height is fixed by an assumed volume for each oxide, which the added thickness mostly repeats.", "note": "This is one small glass. Its step scatters from glass to glass by 0.6 to 1.2 V, depending on the layer, so only the mean of many is a prediction. A state's shares are as the DFT code divides it among the atoms, and another division would give other shares.", "zero_of_the_shifts": "The blank only adds HfO₂ to HfO₂, which should shift nothing, yet its vacuum step lies 0.26 ± 0.05 V from that of the stack with no layer, for an unknown cause. So the zero of these shifts is unsure by about that much, and those from the blank were mostly more negative than the measured ones.", "threshold_shift_of_all_cells_V": {"mean": -0.737, "standard_error": 0.071, "cells": 128, "mean_from_the_stack_with_no_layer": -0.472}, "r2SCAN": {"vacuum_step_hafnia_less_silica_eV": 0.021, "slab_gap_eV": 3.648, "highest_filled_state_shares": {"Si": 0.0, "O": 0.93, "Hf": 0.04, "Ra": 0.03, "Zr": 0.0}, "lowest_empty_state_shares": {"Si": 0.05, "O": 0.5, "Hf": 0.03, "Ra": 0.11, "Zr": 0.31}, "threshold_shift_V": -1.561, "largest_force_left_eV_per_angstrom": 0.084, "dopants": {"Ra": {"effective_coordination_number": 5.97, "oxygen_bond_angstrom": 2.824, "share_of_its_oxygens_on_Si": 0.2, "share_of_its_oxygens_on_Hf": 0.72}, "Zr": {"effective_coordination_number": 4.96, "oxygen_bond_angstrom": 2.039, "share_of_its_oxygens_on_Si": 0.35, "share_of_its_oxygens_on_Hf": 0.6}}, "Si_O_Si_bridges": 44, "oxygens_on_one_Si": 8, "O_O_bonds": 0}, "structure_from_the_learned_potentials": {"cell_angstrom": [10.5, 10.5, 30.0], "elements": "Si O Si O O O O Si Si Si O Si Si O O O O O Si O O O Si Si O O Si O O Si Si O Si O O O O O Si O O Si O O O O O Si Si O O O O Si Si O O O O O O Si Si O O O O Si O Si O O O Hf Hf O Hf Hf O Hf Hf O O O O O O O O O Hf Hf Hf O O O O O O O Hf Hf Hf Hf O O O O Hf O O O Hf O O Hf O O O O O Hf O O O O O Hf O O O O Hf O Hf Hf Hf Hf O O O O O Hf O O Ra Zr Ra O O O Zr O O O Ra O O Ra O O Zr Zr", "tags": "11111001000011011001110101010110000100111000010100101100000111001011101122211121121121111122211112121112121211111212221211212212111211111211122111111111111111111111", "positions_angstrom": [[6.366, 6.837, 9.824], [8.296, 6.937, 12.812], [1.892, 4.27, 10.774], [3.334, 1.071, 12.806], [7.159, 0.579, 9.94], [4.228, 0.771, 6.192], [3.615, 0.023, 8.546], [10.286, 6.236, 10.295], [8.544, 1.323, 6.307], [1.654, 8.799, 6.812], [7.317, 7.693, 6.289], [6.32, 3.353, 6.344], [7.967, 5.508, 11.981], [7.257, 3.159, 10.193], [10.498, 6.438, 8.733], [6.632, 5.878, 11.129], [9.492, 1.351, 12.612], [3.289, 8.769, 6.643], [4.272, 9.977, 7.161], [6.778, 8.365, 10.174], [9.927, 9.305, 12.846], [9.13, 5.244, 10.869], [1.027, 1.058, 6.023], [5.907, 3.27, 9.26], [3.034, 5.487, 8.208], [5.063, 2.229, 10.205], [7.544, 6.204, 6.931], [9.941, 7.695, 10.89], [8.376, 9.32, 8.172], [4.405, 8.615, 13.382], [6.532, 1.811, 10.858], [3.107, 3.1, 7.318], [0.102, 6.146, 7.153], [7.594, 2.522, 5.759], [7.888, 10.376, 5.892], [6.595, 1.894, 12.452], [9.104, 5.886, 6.624], [1.35, 9.315, 8.353], [3.342, 0.005, 11.58], [9.583, 0.003, 10.324], [3.439, 4.824, 10.767], [2.081, 4.222, 7.853], [1.308, 1.248, 7.628], [0.946, 4.78, 6.846], [2.177, 1.953, 5.245], [1.621, 3.256, 11.956], [8.712, 1.345, 7.952], [6.307, 9.281, 11.407], [7.343, 9.203, 6.892], [6.665, 4.953, 6.351], [5.731, 8.254, 12.553], [1.139, 9.95, 5.765], [4.985, 10.281, 11.224], [4.037, 5.552, 9.452], [8.544, 0.18, 9.076], [5.803, 9.532, 7.283], [6.145, 2.661, 7.822], [0.892, 7.412, 6.503], [7.179, 6.339, 8.51], [2.213, 4.774, 14.354], [1.492, 3.698, 9.293], [9.173, 10.436, 11.925], [2.012, 0.276, 8.74], [4.918, 3.121, 5.507], [1.151, 5.704, 10.964], [10.025, 1.533, 5.663], [2.2, 0.353, 10.436], [9.693, 7.744, 12.488], [5.315, 4.702, 9.011], [3.613, 2.255, 6.018], [4.731, 6.987, 9.676], [7.623, 9.912, 12.117], [1.95, 9.663, 22.906], [8.956, 7.991, 24.037], [0.217, 5.555, 22.428], [8.938, 1.728, 19.767], [8.95, 2.635, 21.782], [2.538, 2.886, 13.705], [8.965, 4.565, 22.934], [3.748, 5.33, 18.71], [5.447, 7.85, 20.226], [7.206, 6.746, 24.165], [3.718, 3.597, 21.44], [7.235, 1.097, 21.618], [5.454, 1.599, 23.611], [0.209, 6.372, 20.56], [0.215, 8.948, 20.582], [8.9, 9.732, 19.0], [3.482, 1.445, 17.962], [7.0, 3.732, 17.171], [3.697, 0.264, 23.444], [7.198, 0.263, 23.455], [5.453, 8.0, 24.03], [3.682, 8.864, 20.577], [3.812, 1.08, 21.623], [9.11, 2.903, 15.592], [3.797, 3.995, 17.069], [3.708, 9.186, 24.747], [7.295, 0.924, 14.656], [8.956, 1.595, 23.627], [8.825, 2.535, 17.631], [2.007, 2.826, 17.322], [5.408, 2.553, 17.848], [3.716, 5.558, 22.427], [2.168, 3.994, 19.194], [1.955, 1.599, 23.609], [7.167, 6.286, 20.4], [1.945, 7.092, 22.23], [7.205, 5.491, 18.418], [5.502, 9.718, 18.938], [5.272, 6.827, 18.448], [7.186, 8.876, 20.63], [1.976, 2.641, 21.764], [5.467, 4.572, 22.924], [9.041, 6.777, 18.547], [0.195, 0.261, 23.454], [5.447, 7.091, 22.224], [3.706, 6.744, 24.168], [4.467, 3.136, 13.845], [0.202, 9.181, 24.755], [7.243, 1.23, 17.817], [0.176, 0.376, 19.651], [7.196, 9.184, 24.755], [3.718, 6.266, 20.525], [1.966, 4.569, 22.925], [0.207, 6.74, 24.174], [7.226, 3.626, 21.386], [7.221, 5.556, 22.426], [0.203, 3.738, 21.113], [8.964, 4.224, 18.738], [1.905, 1.46, 20.08], [5.455, 9.664, 22.895], [7.226, 0.285, 19.72], [5.451, 4.301, 19.077], [0.403, 4.98, 19.107], [8.964, 7.882, 20.207], [5.475, 2.662, 21.809], [1.952, 7.995, 24.035], [1.905, 6.574, 18.616], [3.117, 9.036, 12.418], [0.054, 1.128, 21.634], [8.959, 7.088, 22.229], [8.95, 9.659, 22.909], [1.917, 7.863, 20.211], [4.016, 7.274, 14.172], [1.939, 9.668, 18.878], [6.852, 9.256, 16.485], [5.31, 1.278, 14.137], [9.705, 5.878, 15.755], [7.254, 6.416, 16.608], [5.48, 1.703, 19.778], [0.609, 4.301, 17.176], [2.065, 6.656, 14.036], [0.269, 1.548, 17.819], [5.169, 1.643, 16.007], [0.249, 6.858, 13.277], [2.224, 9.862, 16.27], [4.722, 9.769, 14.478], [1.978, 2.045, 15.429], [5.625, 5.186, 14.958], [1.474, 7.429, 15.629], [7.86, 4.37, 13.141], [3.661, 0.311, 19.7], [8.342, 2.37, 13.852]]}, "structure_after_r2SCAN": {"cell_angstrom": [10.5, 10.5, 30.0], "elements": "Si O Si O O O O Si Si Si O Si Si O O O O O Si O O O Si Si O O Si O O Si Si O Si O O O O O Si O O Si O O O O O Si Si O O O O Si Si O O O O O O Si Si O O O O Si O Si O O O Hf Hf O Hf Hf O Hf Hf O O O O O O O O O Hf Hf Hf O O O O O O O Hf Hf Hf Hf O O O O Hf O O O Hf O O Hf O O O O O Hf O O O O O Hf O O O O Hf O Hf Hf Hf Hf O O O O O Hf O O Ra Zr Ra O O O Zr O O O Ra O O Ra O O Zr Zr", "tags": "11111001000011011001110101010110000100111000010100101100000111001011101122211121121121111122211112121112121211111212221211212212111211111211122111111111111111111111", "positions_angstrom": [[6.342, 6.874, 9.805], [8.239, 7.04, 12.725], [1.859, 4.299, 10.761], [3.262, 1.145, 12.766], [7.133, 0.58, 9.898], [4.228, 0.771, 6.192], [3.615, 0.023, 8.546], [10.275, 6.279, 10.295], [8.544, 1.323, 6.307], [1.654, 8.799, 6.812], [7.317, 7.693, 6.289], [6.32, 3.353, 6.344], [7.924, 5.583, 11.96], [7.236, 3.15, 10.174], [10.498, 6.438, 8.733], [6.592, 5.902, 11.09], [9.435, 1.4, 12.625], [3.289, 8.769, 6.643], [4.272, 9.977, 7.161], [6.739, 8.403, 10.15], [9.882, 9.352, 12.823], [9.105, 5.306, 10.864], [1.027, 1.058, 6.023], [5.898, 3.293, 9.252], [3.034, 5.487, 8.208], [5.025, 2.253, 10.156], [7.544, 6.204, 6.931], [9.937, 7.759, 10.833], [8.376, 9.32, 8.172], [4.328, 8.69, 13.357], [6.48, 1.8, 10.823], [3.107, 3.1, 7.318], [0.102, 6.146, 7.153], [7.594, 2.522, 5.759], [7.888, 10.376, 5.892], [6.545, 1.899, 12.406], [9.104, 5.886, 6.624], [1.35, 9.315, 8.353], [3.305, 0.078, 11.559], [9.568, 0.047, 10.328], [3.424, 4.812, 10.752], [2.081, 4.222, 7.853], [1.308, 1.248, 7.628], [0.946, 4.78, 6.846], [2.177, 1.953, 5.245], [1.523, 3.315, 11.944], [8.712, 1.345, 7.952], [6.26, 9.33, 11.382], [7.343, 9.203, 6.892], [6.665, 4.953, 6.351], [5.654, 8.327, 12.517], [1.139, 9.95, 5.765], [4.961, 10.364, 11.181], [4.03, 5.556, 9.454], [8.544, 0.18, 9.076], [5.803, 9.532, 7.283], [6.145, 2.661, 7.822], [0.892, 7.412, 6.503], [7.179, 6.339, 8.51], [2.251, 4.87, 14.327], [1.479, 3.704, 9.28], [9.127, 10.497, 11.927], [2.012, 0.276, 8.74], [4.918, 3.121, 5.507], [1.152, 5.75, 10.926], [10.025, 1.533, 5.663], [2.167, 0.421, 10.402], [9.661, 7.801, 12.426], [5.305, 4.716, 8.983], [3.613, 2.255, 6.018], [4.708, 7.003, 9.642], [7.586, 9.95, 12.083], [1.726, 9.94, 22.818], [8.732, 8.268, 23.948], [-0.007, 5.832, 22.34], [8.719, 2.001, 19.684], [8.734, 2.914, 21.701], [2.491, 2.994, 13.684], [8.741, 4.842, 22.845], [3.557, 5.591, 18.627], [5.209, 8.12, 20.144], [6.983, 7.023, 24.076], [3.499, 3.882, 21.354], [7.019, 1.378, 21.539], [5.23, 1.876, 23.522], [-0.01, 6.64, 20.469], [-0.015, 9.216, 20.516], [8.68, 9.991, 18.92], [3.289, 1.663, 17.893], [6.81, 3.933, 17.081], [3.473, 0.541, 23.355], [6.974, 0.54, 23.367], [5.229, 8.277, 23.942], [3.448, 9.128, 20.532], [3.568, 1.371, 21.544], [8.988, 3.067, 15.535], [3.602, 4.204, 17.012], [3.484, 9.463, 24.658], [7.186, 1.086, 14.681], [8.733, 1.872, 23.538], [8.603, 2.745, 17.578], [1.807, 3.052, 17.268], [5.205, 2.766, 17.775], [3.493, 5.835, 22.338], [1.962, 4.257, 19.125], [1.732, 1.876, 23.52], [6.939, 6.555, 20.304], [1.721, 7.37, 22.141], [7.024, 5.716, 18.325], [5.262, 9.976, 18.92], [5.005, 7.132, 18.354], [6.966, 9.142, 20.557], [1.755, 2.918, 21.67], [5.243, 4.849, 22.835], [8.829, 7.046, 18.465], [-0.028, 0.538, 23.365], [5.223, 7.369, 22.136], [3.482, 7.021, 24.079], [4.428, 3.19, 13.738], [-0.022, 9.458, 24.667], [7.011, 1.463, 17.772], [-0.034, 0.629, 19.573], [6.972, 9.461, 24.667], [3.515, 6.525, 20.44], [1.742, 4.846, 22.837], [-0.017, 7.018, 24.085], [7.008, 3.905, 21.303], [6.998, 5.833, 22.338], [-0.024, 4.009, 21.04], [8.794, 4.492, 18.578], [1.677, 1.75, 19.977], [5.231, 9.941, 22.806], [7.003, 0.546, 19.663], [5.261, 4.564, 18.975], [0.227, 5.28, 18.974], [8.742, 8.145, 20.117], [5.252, 2.942, 21.726], [1.728, 8.272, 23.947], [1.713, 6.831, 18.553], [3.076, 9.109, 12.342], [-0.166, 1.396, 21.547], [8.735, 7.365, 22.14], [8.726, 9.936, 22.821], [1.688, 8.135, 20.131], [3.908, 7.355, 14.12], [1.713, 9.922, 18.833], [6.609, 9.363, 16.597], [5.218, 1.346, 14.119], [9.393, 5.952, 15.602], [7.003, 6.626, 16.555], [5.258, 1.971, 19.719], [0.479, 4.553, 17.067], [1.965, 6.761, 14.078], [0.052, 1.766, 17.734], [4.971, 1.783, 15.954], [0.179, 6.878, 13.208], [2.003, 10.101, 16.227], [4.628, 9.836, 14.456], [1.828, 2.221, 15.378], [5.391, 5.245, 14.96], [1.325, 7.577, 15.614], [7.794, 4.475, 13.125], [3.426, 0.565, 19.639], [8.25, 2.47, 13.82]]}, "run_times": ["melt and quench of 2 cells with the learned potential PET-MAD, 64 runs (164 atoms): 1,951 to 5,797 s each on 4 vCPUs (AMD EPYC, Intel Xeon).", "r²SCAN relaxation, 128 runs (164 atoms): 260 to 1,866 s each on 16 vCPUs (AMD EPYC, Intel Xeon).", "HSE06 single point, 4 runs (164 atoms): 632 to 1,075 s each on 16 vCPUs (AMD EPYC, Intel Xeon)."]}